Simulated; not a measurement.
{"formula": "Ba2Ag3GaAl4", "space_group": "P-4m2", "property": "plasma frequency and Fermi velocity", "method": {"name": "r²SCAN", "program": "The DFT code and BoltzTraP2 26.3.1", "known_error": "In our tests on 28 metals, its plasma frequencies missed the measured ones by 13% in the median and were mostly too high, most of all in the magnets Fe and FeSn, at 1.7 and 2.6 times the measured."}, "notes": ["BoltzTraP2 interpolated the bands from 550 irreducible k-points. The sums over the Fermi surface are at 300 K, without spin–orbit coupling. The plasma frequency is Drude's, unscreened. All electrons are taken to have one mean free path λ, which isn't calculated. Correlations that make electrons heavier are left out."], "values": {"plasma_frequency_eV": 4.27, "rms_fermi_velocity_1e5_m_per_s": 5.56, "resistivity_times_mean_free_path_1e-16_ohm_m2": 15.8, "lowest_plasma_frequency_eV": 2.84, "highest_plasma_frequency_eV": 4.82, "resistivity_times_mean_free_path_along_best_axis_1e-16_ohm_m2": 12.4, "resistivity_times_mean_free_path_along_worst_axis_1e-16_ohm_m2": 35.8}, "structure": {"cell": {"a": 4.569, "c": 11.243}, "sites": [["Ba", "2g", 0, 0.5, 0.2477], ["Ag", "1a", 0, 0, 0], ["Ag", "2g", 0, 0.5, 0.6267], ["Ga", "1b", 0.5, 0.5, 0], ["Al", "1c", 0.5, 0.5, 0.5], ["Al", "1d", 0, 0, 0.5], ["Al", "2g", 0, 0.5, 0.8744]], "relaxed_in": "r²SCAN", "starting_structure": "a calculated one from the Alexandria database"}, "ground_state": {"method": "r²SCAN", "program": "dft", "energy_above_hull_meV_per_atom": 86, "magnetic_order": "none"}, "notes_on_the_results": {"notes": ["The plasma frequency is 4.82 eV in the ab plane and 2.84 along c, with a root mean square of 4.27. On their own k-mesh, these sums have 0.53 states per eV and atom at the Fermi level.", "The resistivity times λ is 12.4 × 10⁻¹⁶ Ω m² in the ab plane and 35.8 along c, with a harmonic mean of 15.8."]}, "run_times": {"this_property": ["r²SCAN single point with band energies (10 atoms, 196 k-points, bands at 40 k-points): 23 s on 4 vCPUs (AMD EPYC).", "r²SCAN single point with band energies, 6 runs (10 atoms, 196 k-points): from 10 s (bands at 93 k-points) to 29 s (bands at 550 k-points) on 16 vCPUs (AMD EPYC), summing to 1.8 min.", "BoltzTraP2, band interpolation and Boltzmann transport, 4 runs (10 atoms, 7 bands): from 5 s (228 irreducible k-points) to 9 s (550 irreducible k-points) on 4 vCPUs (AMD EPYC), summing to 28 s.", "Together these used 31 vCPU-minutes."]}}